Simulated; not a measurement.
{"what": "Modifying a surface, as before an etch: added Br, on bare NiAl(110)", "coverage": "4 Br atoms in the cell, which is 4.3 per nm², or 1/2 for each (1×1) cell of the unreconstructed face", "series": "The coverage changes, through 1, 4, 8, 12 and 16 in the cell.", "method": "Plane-wave PAW DFT in our DFT code, with a smooth cutoff centred on 570 eV, a Γ-centred 3×3 mesh, a dipole correction, and Gaussian smearing of 0.2 eV, extrapolated to zero. Slabs and gases were relaxed in r²SCAN+rVV10. RPBE and rev-vdW-DF2 are single points on the r²SCAN+rVV10 structures and lattice, and of those only rev-vdW-DF2 has dispersion. The cell keeps the untreated lattice, so a modified layer can be strained. Energies have no zero-point, thermal or spin–orbit terms, and none is a barrier. Each slab's energy had a search for lower electronic states, spin-polarised ones included. Each gas is the lowest of a few shapes, in each functional's own lowest spin, which needn't be the measured ground state.", "starting_surface": "Al₃₂Ni₃₂, over 92.4 Å². The slab was cut from the bulk crystal, with 4 atomic layers. The lowest 2 are held at the bulk's places.", "search": "Basin hopping with short anneals, on the learned potentials PET-MAD-XS and PET-MAD-S (1.6), which have no spin, tried 8,844 structures, with the added atoms on the surface, in its bonds and beneath it. The lowest structures with other added elements were also tried here, first on a learned potential. The surface's own atoms could move, but none was added or lost. A structure didn't count if a molecule had come off, if two like added atoms had bonded, if one lay among the held atoms, or if it stood over 6 Å above the starting top. DFT calculated 16 of them and relaxed 9, with PET-MAD-S choosing the optimiser's steps. DFT ranked them without spin, apart from the few that had a search for lower states. The lowest in this cell needn't be the real surface's form, nor one that it can reach.", "known_errors": "This kind's check against measurements passed for structures, and missed for energies and levels. In r²SCAN+rVV10, 25 bond lengths of adatoms on metals, Si and Ge were off by a mean 1.3% (0.03 Å), and the commonest site was right in all 30 layers, though for I on Ni(100) the lowest structure was a rebuilt one, and not the measured overlayer. It overbound H, O, Cl and I on metals by a mean 12% of the bond to the free atom (0.41 eV in 14 cases, against a mark of 8%), and by 28% in the four with a halogen. On those 14, rev-vdW-DF2 erred by 12% and RPBE by 5%. They take the lowest calculated coverage, which can be below the measured one. In r²SCAN+rVV10, eight changes of a work function, ionisation energy or electron affinity were off by a mean 38% (0.51 eV, against a mark of 25%), and 11 of 12 measured signs were right. The largest error was 87% (2.6 eV), for O on diamond, where the search found a rebuilt layer that the real surface needn't have. Against nine measured enthalpies of reactions among main-group gases, the bare electronic energies were off by a mean 2% (0.16 eV) in r²SCAN+rVV10, 8% in RPBE, 5% in rev-vdW-DF2 and 2% in HSE06. Against four of tungsten's fluorides, which also lack spin–orbit coupling, r²SCAN+rVV10 overbound by a mean 7% (0.9 eV). Removal energies haven't been checked against measurements, and aren't etch rates. They can jump by several eV between coverages, with how well the hole heals. Of about 1,600 whose remaining atoms another calculation also reached, a fifth were over 10% lower with the rest in its lowest known form. RPBE's removal energies can be far below the others'. In one test each on Si, TiN and HfO₂, relaxing the slabs in RPBE at its own volume raised them by 1, 5 and 19% (up to 0.65 eV), which closed under a fifth of that difference. A second search, twice as hard and from another seed, ended over 0.05 eV a cell above or below the first in 3 of 78 plain overlayers, and in 33 of 76 rebuilt layers. Those 33 differed by a median 3% of the mean reaction energy (0.04 eV), and four by over 10%. On the same structures and one k-point, VASP differed from our DFT code by a mean 0.7% in both 173 reaction energies (0.01 eV) and 100 removal energies (0.03 eV).", "lowest_structure_in_r²SCAN+rVV10": "The added atoms lie on the surface, and break none of its back bonds.", "reaction_energies_eV (negative is downhill)": [{"reaction": "1/2 Br₂(g) → Br(surface)", "mean_from_the_starting_surface": {"r²SCAN+rVV10": -1.96, "RPBE": -1.23, "rev-vdW-DF2": -1.7}, "methods_on_its_sign": "they agree", "mean_from_1_to_4_in_the_cell": {"r²SCAN+rVV10": -1.97, "RPBE": -1.24, "rev-vdW-DF2": -1.71}}, {"reaction": "Br(g) → Br(surface)", "mean_from_the_starting_surface": {"r²SCAN+rVV10": -3.13, "RPBE": -2.35, "rev-vdW-DF2": -2.94}, "methods_on_its_sign": "they agree"}, {"reaction": "HBr(g) → Br(surface) + 1/2 H₂(g)", "mean_from_the_starting_surface": {"r²SCAN+rVV10": -1.43, "RPBE": -0.76, "rev-vdW-DF2": -1.26}, "methods_on_its_sign": "they agree"}], "taking_off_an_atom": {"about": "The energy to take one atom of the surface into the gas, alone or with ligands from within 5 Å. PET-MAD-S ranked up to 12 unlike atoms that have enough within that reach, mostly with only their own and the nearest others, and DFT relaxed what the easiest of those left behind. That had no further search, so each value is an upper bound on its reaction's energy in this cell. A lone atom was taken from a modified site. Bonds and moves are net changes, since a like atom can drop into the hole. Only these products were tried.", "from_this_surface": [{"leaves_as": "Ni(g)", "its_unpaired_electrons_in_r²SCAN+rVV10": 2, "energy_eV": {"r²SCAN+rVV10": 5.56, "RPBE": 4.82, "rev-vdW-DF2": 5.57}, "methods_on_the_sign": "they agree", "bonds_cut": {"Al–Ni": 6, "Ni–Br": 1}, "atoms_tried": 1, "largest_move_of_the_rest_Å": 0.17}, {"leaves_as": "NiBr₂(g)", "its_unpaired_electrons_in_r²SCAN+rVV10": 2, "energy_eV": {"r²SCAN+rVV10": 4.72, "RPBE": 3.21, "rev-vdW-DF2": 4.68}, "methods_on_the_sign": "they agree", "bonds_cut": {"Al–Ni": 6, "Ni–Br": 3, "Al–Br": 2}, "its_ligands": "It had 1 of its 2 ligands, and took 1 from other atoms.", "atoms_tried": 1, "largest_move_of_the_rest_Å": 0.16}, {"leaves_as": "AlBr₃(g)", "its_unpaired_electrons_in_r²SCAN+rVV10": 0, "energy_eV": {"r²SCAN+rVV10": 3.87, "RPBE": 1.56, "rev-vdW-DF2": 3.17}, "methods_on_the_sign": "they agree", "bonds_cut": {"Al–Ni": 6, "Ni–Br": 6, "Al–Br": 3}, "its_ligands": "It had none of its 3 ligands, and took 3 from other atoms.", "atoms_tried": 2, "largest_move_of_the_rest_Å": 0.14}], "from_the_starting_surface": [{"leaves_as": "Ni(g)", "its_unpaired_electrons_in_r²SCAN+rVV10": 2, "energy_eV": {"r²SCAN+rVV10": 5.87, "RPBE": 5.21, "rev-vdW-DF2": 5.91}, "methods_on_the_sign": "they agree", "bonds_cut": {"Al–Ni": 6}, "atoms_tried": 1, "largest_move_of_the_rest_Å": 0.11}]}, "the_modified_layer": {"about": "All in r²SCAN+rVV10, as means over each group. For the surface's own atoms, two numbers are the values before and after the modification. Bonds are judged by distance. A back bond joins two of the starting surface's atoms, other than H and terminal groups, and counts as broken once it's 25% longer or another atom has gone into it. ICOHP (more negative for a stronger covalent bond, and not a bond energy) and the bond order ICOBI come from our DFT code's own, still provisional projection, and compare only between bonds of the same elements. Bader's charges are left out where their basins are in doubt. Löwdin's depend on the projection, and show only trends.", "added_atoms": [{"atoms": "4 Br, bonded to 1 Al and 2 Ni", "height_over_those_Å": 2.03, "Bader_charge_e": -0.61, "Löwdin_charge_e": -0.13, "Br–Ni": {"length_Å": 2.551, "ICOHP_eV": -0.89, "ICOBI": 0.16}, "Br–Al": {"length_Å": 2.51, "ICOHP_eV": -3.96, "ICOBI": 0.53}}], "lowest_and_highest_added_atom_over_the_starting_top_Å": [1.89, 1.89], "mean_distance_to_the_nearest_like_added_atom_Å": {"Br": 4.04}, "the_surface's_atoms": [{"atoms": "4 Al, bonded to 1 Br of the added atoms", "rise_Å": -0.11, "Bader_charge_e": [1.51, 1.82], "change_of_Löwdin_charge_e": 0.1, "back_bonds_an_atom": {"before": 6.0, "kept": 6.0}, "kept_back_bonds": {"to": "Ni", "length_Å": [2.508, 2.477], "ICOHP_eV": [-1.42, -1.32], "ICOBI": [0.242, 0.208]}}, {"atoms": "8 Ni, bonded to 1 Br of the added atoms", "rise_Å": 0.05, "Bader_charge_e": [-1.81, -1.55], "change_of_Löwdin_charge_e": 0.01, "back_bonds_an_atom": {"before": 6.0, "kept": 6.0}, "kept_back_bonds": {"to": "Al", "length_Å": [2.448, 2.459], "ICOHP_eV": [-1.56, -1.44], "ICOBI": [0.263, 0.237]}}], "broken_back_bonds_in_the_cell": 0}, "levels_eV": {"work_function_before_and_after": {"r²SCAN+rVV10": [4.87, 4.39], "RPBE": [4.62, 4.19], "rev-vdW-DF2": [4.89, 4.49]}, "its_change": {"r²SCAN+rVV10": -0.49, "RPBE": -0.43, "rev-vdW-DF2": -0.39}}, "other_structures": {"others_that_r²SCAN+rVV10_relaxed_to_within_0.01_to_0.2_eV_a_cell": 6, "some_with_other_sites_or_bonds (which needn't be the next lowest)": [{"r²SCAN+rVV10_energy_above_this_one_eV_a_cell": 0.09, "added_atoms": "2 Br bonded to 1 Al and 2 Ni; 2 Br bonded to 2 Al and 1 Ni. Broken bonds of the surface's own: 0."}, {"r²SCAN+rVV10_energy_above_this_one_eV_a_cell": 0.72, "added_atoms": "2 Br bonded to 1 Al; 2 Br bonded to 1 Al and 2 Ni. Broken bonds of the surface's own: 5. New ones: 1."}]}, "structure": {"about": "Relaxed in r²SCAN+rVV10, in Cartesian Å, and without its 32 deepest atoms.", "cell": [[11.43, 0.0, 0.0], [-5.715, 8.082, 0.0], [0.0, 0.0, 26.0]], "added": ["Br 1.43 0.59 10.03", "Br 7.14 0.59 10.03", "Br 4.29 3.45 10.03", "Br -1.43 3.45 10.03"], "others": ["Al 7.14 5.99 8.05", "Al 1.43 5.99 8.05", "Al -1.43 6.13 8.05", "Al 4.29 6.13 8.05", "Al 1.43 2.10 8.03", "Al 7.14 2.10 8.03", "Al 10.00 1.93 8.03", "Al 4.29 1.93 8.03", "Ni -0.02 4.07 7.99", "Ni 5.69 4.07 7.99", "Ni 2.88 4.06 7.99", "Ni 2.83 8.06 7.99", "Ni -2.88 8.06 7.99", "Ni -2.83 4.06 7.99", "Ni -5.69 8.06 7.99", "Ni 0.02 8.06 7.99", "Ni 0.00 2.02 6.05", "Ni 8.57 2.02 6.05", "Ni 2.86 2.02 6.05", "Ni 5.71 2.02 6.05", "Al 1.43 4.05 6.04", "Al 7.14 4.05 6.04", "Al 4.29 8.07 6.04", "Al -1.43 8.07 6.04", "Ni 2.86 6.06 6.03", "Ni 0.00 6.06 6.03", "Ni 5.72 6.06 6.03", "Ni -2.86 6.06 6.03", "Al 4.29 4.04 6.02", "Al -1.43 4.04 6.02", "Al 1.43 8.08 6.02", "Al -4.29 8.08 6.02"]}, "run_times": ["r²SCAN+rVV10 relaxation of the starting surface in our DFT code, with other functionals' single points (64 atoms): 1,199 s on 16 vCPUs (AMD EPYC).", "r²SCAN+rVV10 relaxations of a gas in our DFT code, with other functionals' single points, 7 runs (1 to 4 atoms): 29 to 1,673 s each on 8 vCPUs (AMD EPYC).", "relaxations with the treatment undone, on the learned potential PET-MAD-S (1.6): 19 s on 32 vCPUs (AMD EPYC 9755).", "r²SCAN+rVV10 relaxations of the surfaces that products leave behind, in our DFT code, with other functionals' single points, 2 runs (63 to 67 atoms): 813 to 1,193 s each on 32 vCPUs (AMD EPYC, Intel Xeon).", "basin hopping on the learned potentials PET-MAD-XS and PET-MAD-S (1.6), 2 runs (68 atoms): 450 s each on 16 vCPUs (AMD EPYC, Intel Xeon).", "r²SCAN+rVV10 relaxations of a coverage's candidates in our DFT code, with other functionals' single points (68 atoms): 1,750 s on 32 vCPUs (AMD EPYC).", "relaxations with a learned potential, and not DFT (68 atoms): 1 s on one shared H100."]}